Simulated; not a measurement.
{"formula": "Rb3Ag2HgF9", "space_group": "P-3m1", "property": "Bader charges", "method": {"name": "r²SCAN, with Bader's analysis of the density", "program": "our DFT code", "known_error": "In our tests on over 100 crystals, our DFT code's and VASP's mean charges of an element differed by 0.01 e in the median, and by about 0.3 e at most, in perchlorates, where our DFT code's match a calculation with all the electrons."}, "notes": ["A Bader charge is not an oxidation state: in a salt it's usually smaller, and in an alloy it also counts how the atoms share the space.", "Our own script averages the atoms' charges, and gives any maximum of the density on a bond between two like atoms of a non-metal or metalloid to those atoms.", "Electrons between the atoms, as in an electride, count as an atom's unless the density has a maximum there.", "The values leave out spin–orbit coupling.", "The remaining notes are on the crystal's structure and ground state.", "Without a U, r²SCAN can turn an insulating oxide or halide with moments into a metal.", "r²SCAN can give a metal moments that are too large, or that the real one lacks, and can choose the wrong order."], "caution": "The crystal's structure or ground state is in some doubt; see the notes after the results.", "structure": {"cell": {"a": 6.239, "c": 7.662}, "sites": [["Rb", "1a", 0, 0, 0], ["Rb", "2d", "1/3", "2/3", 0.332], ["Ag", "2d", "1/3", "2/3", 0.8408], ["Hg", "1b", 0, 0, 0.5], ["F", "3e", 0.5, 0, 0], ["F", "6i", 0.1686, 0.8314, 0.6729]], "relaxed_in": "r²SCAN", "starting_structure": "a calculated one from the Alexandria database"}, "values": {"mean_charges_e": {"Rb": 0.92, "Ag": 1.21, "Hg": 1.33, "F": -0.72}, "mean_basin_volumes_Å3": {"Rb": 25.7, "Ag": 14.4, "Hg": 17.0, "F": 15.1}}, "ground_state": {"method": "r²SCAN", "program": "our DFT code", "energy_above_hull_meV_per_atom": 13, "magnetic_order": "antiferromagnetic"}, "notes_on_the_results": {"notes": ["The remaining notes are on the crystal's structure and ground state.", "In its magnetic order, a distortion strains the crystal by up to 0.8% and shifts atoms by up to 0.03 Å, which is averaged out in the structure that is given."]}, "run_times": {"this_property": ["Our DFT code, r²SCAN single point with Bader charges (30 atoms, 224 k-points, spin-polarised): 1.8 min on 16 vCPUs (Intel Xeon)."]}}